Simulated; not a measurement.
{"material": "amorphous Ca₇₀Zr₂₀La₁₀", "nominal_atomic_percent": {"Ca": 70.0, "La": 10.0, "Zr": 20.0}, "how_its_cells_were_made": "The learned potential PET-MAD-S 1.6 cooled 6 melts of about 100 atoms (starting temperature 1800 to 2300 K) at 20 to 25 K/ps, with its pressure corrected to DFT's, to 45% of their starting temperature, and then to 300 K in a few ps. VASP, in r²SCAN at one k-point, without spin, then relaxed each glass's atoms and volume at 0 K. So fast a quench leaves more disorder than a real glass has, and the composition may really crystallise or unmix.", "caution": "Some of these results are doubtful; see the notes after them.", "cell": "Number 5 of 6. One cell's values scatter about the glass's.", "atoms_in_the_cell": {"Ca": 70, "La": 10, "Zr": 20}, "structure": {"method": "A learned potential's quench, relaxed in r²SCAN by VASP.", "cubic_cell_side_angstrom": 15.716, "positions_angstrom": {"Ca": [[13.72, 10.28, 11.85], [1.04, 4.43, 4.2], [13.36, 1.74, 4.9], [3.29, 4.85, 7.26], [6.67, 1.4, 14.58], [0.88, 8.55, 2.81], [14.35, 12.86, 8.24], [1.88, 7.87, 6.17], [4.58, 9.47, 3.68], [11.37, 8.01, 14.03], [13.67, 5.81, 5.03], [7.32, 11.11, 5.51], [0.57, 3.24, 13.84], [7.13, 3.23, 2.2], [8.24, 7.34, 3.61], [10.04, 13.49, 6.33], [3.54, 3.63, 0.73], [7.55, 7.86, 11.63], [3.78, 2.21, 12.65], [3.74, 1.45, 8.6], [9.33, 5.89, 0.46], [7.49, 10.77, 9.33], [12.78, 3.52, 1.93], [2.83, 6.34, 13.63], [13.66, 3.51, 10.98], [12.53, 7.32, 2.04], [6.6, 3.33, 6.33], [5.48, 7.32, 0.76], [9.6, 4.62, 12.43], [4.11, 13.59, 4.83], [15.19, 6.8, 12.12], [12.72, 13.73, 11.88], [3.66, 1.84, 4.53], [10.18, 2.06, 15.51], [6.31, 14.33, 7.85], [10.85, 1.26, 11.68], [15.72, 2.92, 7.55], [0.69, 15.48, 5.7], [0.12, 14.04, 2.14], [12.89, 0.35, 8.44], [9.49, 1.28, 7.21], [2.37, 13.68, 8.48], [4.78, 14.58, 11.7], [0.7, 12.79, 11.83], [4.19, 15.57, 1.34], [0.31, 1.78, 1.73], [13.86, 9.48, 5.98], [11.32, 10.71, 8.64], [0.66, 9.99, 9.16], [1.64, 15.04, 14.49], [9.54, 13.96, 9.85], [11.64, 7.14, 10.37], [0.99, 11.62, 5.26], [4.59, 5.67, 3.94], [1.69, 4.35, 10.47], [4.09, 11.28, 10.87], [10.04, 4.14, 4.62], [10.52, 7.47, 6.72], [14.92, 6.55, 8.41], [0.2, 5.71, 0.77], [0.4, 0.6, 10.76], [6.33, 5.03, 13.91], [3.48, 7.79, 10.08], [5.5, 4.74, 10.3], [12.87, 4.79, 14.32], [8.82, 4.9, 8.84], [4.08, 10.62, 7.28], [6.28, 7.43, 7.12], [13.15, 13.59, 4.55], [7.28, 1.59, 10.5]], "La": [[9.81, 10.87, 12.43], [7.11, 15.65, 3.95], [12.09, 4.03, 7.85], [10.73, 10.45, 4.16], [10.36, 0.34, 3.36], [8.4, 14.36, 13.17], [14.79, 8.86, 14.97], [2.87, 11.88, 1.78], [13.75, 0.86, 14.31], [13.87, 10.85, 1.86]], "Zr": [[5.65, 10.59, 0.07], [0.5, 11.57, 14.99], [12.78, 15.66, 1.42], [13.78, 13.48, 15.28], [10.46, 9.84, 1.23], [8.48, 14.87, 0.86], [1.66, 9.69, 12.84], [8.82, 12.93, 3.13], [8.67, 12.08, 15.58], [11.39, 12.93, 1.63], [6.0, 13.63, 14.84], [8.18, 9.09, 14.95], [11.84, 11.33, 14.82], [6.86, 11.21, 13.08], [2.58, 9.3, 15.55], [6.3, 12.9, 1.99], [11.09, 14.47, 14.79], [7.67, 10.19, 2.12], [4.63, 9.17, 13.36], [3.39, 11.88, 14.22]]}}, "density": {"method": "The volume that VASP's r²SCAN gave after the learned potential's quench.", "known_error": "Against 31 measured amorphous metals it was 3% high on average, and its root-mean-square error in a change was 9%.", "g_per_cm3": 2.57}, "resistivity": {"method": "Calculated by the Kubo–Greenwood formula, in r²SCAN without spin, by our plane-wave PAW DFT code, at 500 eV on a shifted 3×3×3 mesh. The formula's delta function is broadened to a half-width of 0.1 eV at 1/e of its height. The conductivity is averaged over the axes. The structure is VASP's relaxed one, with no thermal motion, so the temperature enters only by the Fermi function. Spin–orbit coupling, localisation beyond the cell, and a real sample's impurities, voids and surfaces are left out.", "known_error": "It narrowly missed our bar on 93 measured amorphous metals with under 40% of Mn, Fe and Co. It was about 10% low on average, and the root-mean-square error of the logarithm was 26% (32% among films), against 53% for one constant. By a split made afterwards, the 71 that are based on transition metals give 21% against 28%, with 83% of clearly different pairs in the right order, where our bar is 85%. All ten that measure over 300 µΩ cm came out at 0.4 to 0.7 of that. Only one of the 93 held nitrogen, and none was a boride or phosphide of an early transition metal.", "cautions": ["Some of these results are doubtful; see the notes after them."], "at_300_k_microohm_cm": 138.0, "at_other_broadenings_microohm_cm": {"0.05 eV": 143.0, "0.2 eV": 140.0, "0.4 eV": 162.0}, "notes_on_the_results": {"cautions": ["In this cell, the program found no broadening at which the conductivity is level at 300 K.", "Among the checked alloys that were calculated at 100 to 200 µΩ cm, one constant did as well as this method (22%), so a small difference from another such alloy may not be real."]}}, "density_of_states": {"method": "Our sums over the same levels, in r²SCAN without spin, by our plane-wave PAW DFT code, each broadened by exp(−x²/s²) with s = 0.15 eV, and counting both spins.", "known_error": "It wasn't checked against measurements. A measured Sommerfeld coefficient is larger than the bare one, by the electrons' coupling to vibrations and spins.", "at_the_fermi_level_per_ev_and_atom": 1.2}, "notes_on_the_results": {"caution": ["Some or all of this alloy's cells have partly unmixed, into domains about as wide as a cell. So the values can depend on the cell's size, and needn't be a uniform glass's."]}, "run_times": ["r²SCAN ground state and Kubo–Greenwood sums in our DFT code (100 atoms): 408 s on 60 vCPUs (Intel Xeon)."]}